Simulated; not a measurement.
{"material": "amorphous SiO₂/largely crystalline HfO₂ with an oxide layer of 75% Tl and 25% Ti", "family": "dipole layers between amorphous silica and largely crystalline hafnia", "design": {"dopant": "Tl", "codopant": "Ti", "share": 25}, "added_cations_1e14_per_cm2": {"Ti": 1.81, "Tl": 5.44}, "method": "Learned potentials made this structure. NEP89 quenched the two films, and PET-MAD relaxed them, and then, with every mass set to 25 u, melted the middle of the stack at 5000 K, held it at 3200 K for 4.5 ps, cooled it to 1400 K in 9 ps and then to 100 K, and relaxed it. r²SCAN at 500 eV (PAW, Γ point, dipole correction) then relaxed it for up to 12 steps, towards 0.12 eV/Å. Atoms tagged 0 stayed where the potentials put them, and those tagged 2 moved as one body. The undoped stacks' and crystalline oxides' values were calculated beforehand in the DFT code, with the same PAW files. A threshold shift is the vacuum step of a blank, which is the same stack with a layer of HfO₂, less this stack's.", "check_against_measurements": "This method missed its check: for six elements, differences between mean shifts were 0.32 V off, where 0.25 was allowed and predicting no change gives 0.44. That supports a large change's direction, and not its size. The other quantities are unchecked. Measured with Ti alone, in other stacks: about +0.25 V for 1 nm of its oxide (Maeng et al., Applied Physics Letters 96, 082905, 2010). No measured shift was compared for Tl.", "limits": "There is no silicon channel, gate metal or fixed charge, and the layer was put at the interface by hand. The potentials have no explicit long-range electrostatics. PET-MAD's energies favour large dipoles more than r²SCAN's do, so it probably exaggerates differences between layers. The slab's free faces can set its gap. The melt's height is fixed by an assumed volume for each oxide, which the added thickness mostly repeats.", "note": "This is one small glass. Its step scatters from glass to glass by 0.6 to 1.2 V, depending on the layer, so only the mean of many is a prediction. A state's shares are as the DFT code divides it among the atoms, and another division would give other shares.", "zero_of_the_shifts": "The blank only adds HfO₂ to HfO₂, which should shift nothing, yet its vacuum step lies 0.26 ± 0.05 V from that of the stack with no layer, for an unknown cause. So the zero of these shifts is unsure by about that much, and those from the blank were mostly more negative than the measured ones.", "threshold_shift_of_all_cells_V": {"mean": -0.962, "standard_error": 0.072, "cells": 125, "mean_from_the_stack_with_no_layer": -0.69}, "r2SCAN": {"vacuum_step_hafnia_less_silica_eV": -0.262, "slab_gap_eV": 2.394, "highest_filled_state_shares": {"O": 0.57, "Si": 0.0, "Hf": 0.04, "Tl": 0.37, "Ti": 0.02}, "lowest_empty_state_shares": {"O": 0.21, "Si": 0.0, "Hf": 0.05, "Tl": 0.01, "Ti": 0.73}, "threshold_shift_V": -0.472, "largest_force_left_eV_per_angstrom": 1.193, "dopants": {"Ti": {"effective_coordination_number": 4.75, "oxygen_bond_angstrom": 1.891, "share_of_its_oxygens_on_Si": 0.4, "share_of_its_oxygens_on_Hf": 0.7}, "Tl": {"effective_coordination_number": 4.04, "oxygen_bond_angstrom": 2.644, "share_of_its_oxygens_on_Si": 0.45, "share_of_its_oxygens_on_Hf": 0.82}}, "Si_O_Si_bridges": 41, "oxygens_on_one_Si": 14, "O_O_bonds": 0}, "structure_from_the_learned_potentials": {"cell_angstrom": [10.5, 10.5, 29.0], "elements": "O O Si O O O O O O O Si O O O Si Si O O Si Si O O Si Si O O Si O Si Si O Si Si Si Si Si O Si Si O Si O Si O O O O O Si O O O O O O Si O O O O O O O Si O O Si O O O O O O Hf Hf Hf O O O Hf O O O O O Hf O O O Hf Hf Hf O O O Hf O O O O O Hf O O O O O O O Hf O O O O Hf O Hf O O Hf Hf O O O Hf O O O O O Hf O Hf Hf Hf Hf O Hf O O O Hf O Hf O O O Tl Tl Ti Tl Tl Tl O O O Tl O Ti", "tags": "101000101101001011110110100000111000111111111010111100001000001000010111221122212111221111121222212112122121221211111212211122222221111211122221111111111111111", "positions_angstrom": [[8.584, 8.589, 10.094], [10.096, 2.97, 6.081], [10.269, 0.472, 10.924], [10.276, 7.886, 8.205], [8.275, 9.634, 7.561], [0.673, 5.413, 7.323], [8.14, 4.188, 10.524], [6.567, 9.819, 5.416], [1.269, 6.355, 9.758], [0.427, 3.563, 10.714], [7.968, 6.648, 6.43], [5.884, 6.839, 14.083], [10.433, 0.871, 7.626], [6.603, 4.826, 8.422], [6.609, 7.928, 13.171], [10.237, 1.318, 6.071], [9.808, 3.927, 16.395], [1.442, 6.424, 14.956], [1.595, 2.404, 10.752], [2.449, 5.765, 10.687], [8.426, 7.992, 5.574], [3.167, 2.628, 11.153], [8.045, 8.898, 15.48], [3.906, 7.888, 7.98], [3.593, 6.797, 11.193], [9.047, 0.356, 5.447], [1.273, 0.52, 8.457], [5.052, 3.951, 6.601], [8.095, 9.594, 5.948], [8.754, 8.41, 8.513], [8.532, 10.315, 16.064], [5.007, 7.417, 10.752], [4.101, 3.349, 10.001], [2.573, 0.771, 5.917], [4.541, 2.48, 7.052], [5.128, 10.182, 6.082], [9.476, 9.981, 11.922], [2.466, 6.062, 16.203], [9.192, 8.37, 11.642], [8.012, 7.595, 12.403], [6.674, 4.781, 10.038], [5.61, 8.405, 11.908], [5.742, 2.547, 16.752], [3.224, 4.68, 9.728], [1.852, 5.268, 12.108], [2.347, 10.496, 7.353], [9.332, 7.892, 15.239], [4.578, 6.407, 7.832], [9.445, 3.294, 10.04], [9.233, 1.656, 10.342], [6.145, 6.249, 10.533], [5.574, 3.679, 10.602], [7.896, 7.128, 7.999], [5.435, 1.147, 6.763], [3.135, 2.264, 6.256], [9.962, 4.317, 7.044], [0.961, 1.26, 11.72], [4.354, 2.448, 8.658], [2.32, 7.533, 7.742], [6.473, 6.124, 6.073], [8.878, 5.3, 6.32], [1.109, 0.936, 5.236], [4.545, 8.353, 9.456], [0.96, 6.769, 8.217], [9.624, 3.639, 8.49], [4.681, 8.892, 6.967], [5.628, 5.337, 7.224], [1.765, 1.866, 9.214], [3.78, 10.468, 5.158], [0.056, 7.599, 12.024], [9.79, 9.279, 18.245], [0.585, 10.172, 9.714], [5.686, 5.765, 21.832], [6.941, 2.263, 23.413], [6.048, 6.158, 16.082], [6.002, 2.32, 19.767], [8.41, 5.767, 22.018], [5.687, 2.263, 21.831], [5.649, 0.514, 23.788], [5.82, 5.763, 19.729], [5.648, 7.52, 23.788], [4.218, 5.766, 18.474], [1.736, 6.481, 17.611], [2.13, 2.124, 18.154], [0.394, 4.015, 23.78], [9.526, 7.515, 22.306], [7.067, 7.959, 16.412], [1.801, 7.472, 19.902], [5.432, 1.708, 15.445], [3.322, 3.899, 18.265], [0.657, 9.234, 19.748], [6.943, 9.262, 23.413], [9.73, 1.841, 18.216], [3.162, 2.266, 22.028], [5.69, 9.26, 21.83], [9.524, 4.015, 22.305], [0.395, 0.514, 23.78], [9.878, 4.051, 20.056], [8.411, 9.264, 22.02], [7.083, 2.217, 17.628], [1.762, 4.226, 19.44], [4.274, 7.518, 22.318], [4.565, 9.354, 18.2], [8.091, 7.513, 23.836], [2.836, 4.015, 23.84], [4.528, 7.63, 20.153], [5.648, 4.017, 23.788], [1.777, 0.512, 20.067], [8.089, 4.015, 23.832], [1.686, 9.264, 23.413], [5.444, 4.136, 16.53], [0.394, 7.515, 23.78], [2.059, 9.363, 18.146], [7.049, 4.036, 19.714], [8.287, 7.622, 18.504], [9.935, 5.296, 13.691], [0.618, 2.288, 19.635], [0.437, 5.759, 21.824], [7.006, 7.517, 20.032], [1.688, 5.763, 23.412], [6.943, 5.765, 23.413], [6.904, 6.053, 18.001], [4.578, 0.57, 20.17], [4.65, 2.159, 18.026], [9.524, 0.516, 22.307], [3.159, 9.268, 22.027], [2.835, 0.516, 23.842], [3.16, 5.767, 22.026], [0.434, 2.263, 21.826], [8.091, 0.514, 23.835], [4.275, 0.516, 22.319], [9.768, 0.406, 20.189], [9.563, 5.762, 15.69], [3.198, 0.478, 18.672], [5.927, 9.34, 19.766], [4.276, 4.017, 22.316], [7.706, 5.369, 15.449], [3.303, 7.652, 18.488], [9.724, 7.5, 20.122], [0.436, 9.26, 21.825], [8.407, 2.264, 22.019], [1.688, 2.264, 23.412], [2.834, 7.515, 23.841], [0.512, 5.877, 19.524], [9.659, 6.162, 17.882], [4.521, 3.864, 20.103], [7.182, 0.704, 19.905], [3.964, 3.425, 14.208], [8.572, 3.919, 18.133], [8.651, 0.348, 18.632], [8.644, 2.072, 14.921], [6.358, 0.222, 9.913], [4.69, 9.81, 15.357], [7.354, 9.427, 18.368], [3.846, 6.96, 16.234], [2.749, 4.469, 16.344], [0.557, 9.725, 15.867], [7.084, 9.191, 14.12], [0.734, 6.27, 13.167]]}, "structure_after_r2SCAN": {"cell_angstrom": [10.5, 10.5, 29.0], "elements": "O O Si O O O O O O O Si O O O Si Si O O Si Si O O Si Si O O Si O Si Si O Si Si Si Si Si O Si Si O Si O Si O O O O O Si O O O O O O Si O O O O O O O Si O O Si O O O O O O Hf Hf Hf O O O Hf O O O O O Hf O O O Hf Hf Hf O O O Hf O O O O O Hf O O O O O O O Hf O O O O Hf O Hf O O Hf Hf O O O Hf O O O O O Hf O Hf Hf Hf Hf O Hf O O O Hf O Hf O O O Tl Tl Ti Tl Tl Tl O O O Tl O Ti", "tags": "101000101101001011110110100000111000111111111010111100001000001000010111221122212111221111121222212112122121221211111212211122222221111211122221111111111111111", "positions_angstrom": [[8.52, 8.621, 10.061], [10.096, 2.97, 6.081], [10.227, 0.522, 10.899], [10.276, 7.886, 8.205], [8.275, 9.634, 7.561], [0.673, 5.413, 7.323], [8.137, 4.248, 10.517], [6.567, 9.819, 5.416], [1.272, 6.351, 9.739], [0.428, 3.572, 10.693], [7.968, 6.648, 6.43], [5.768, 7.02, 13.903], [10.433, 0.871, 7.626], [6.603, 4.826, 8.422], [6.511, 8.109, 13.057], [10.237, 1.318, 6.071], [10.326, 5.015, 16.098], [1.462, 7.04, 14.519], [1.596, 2.412, 10.739], [2.43, 5.754, 10.697], [8.426, 7.992, 5.574], [3.169, 2.609, 11.138], [7.731, 9.556, 15.31], [3.906, 7.888, 7.98], [3.615, 6.745, 11.188], [9.047, 0.356, 5.447], [1.273, 0.52, 8.457], [5.052, 3.951, 6.601], [8.095, 9.594, 5.948], [8.754, 8.41, 8.513], [7.804, 11.103, 15.718], [4.971, 7.466, 10.699], [4.097, 3.348, 9.992], [2.573, 0.771, 5.917], [4.541, 2.48, 7.052], [5.128, 10.182, 6.082], [9.333, 10.11, 11.877], [2.33, 6.717, 15.891], [9.106, 8.493, 11.59], [7.956, 7.756, 12.415], [6.658, 4.832, 10.042], [5.558, 8.524, 11.768], [5.001, 3.065, 16.72], [3.184, 4.654, 9.726], [1.726, 5.299, 12.061], [2.347, 10.496, 7.353], [9.174, 8.819, 15.15], [4.578, 6.407, 7.832], [9.434, 3.328, 10.044], [9.211, 1.722, 10.346], [6.143, 6.313, 10.496], [5.554, 3.745, 10.607], [7.896, 7.128, 7.999], [5.435, 1.147, 6.763], [3.135, 2.264, 6.256], [9.962, 4.317, 7.044], [0.943, 1.271, 11.69], [4.354, 2.448, 8.658], [2.32, 7.533, 7.742], [6.473, 6.124, 6.073], [8.878, 5.3, 6.32], [1.109, 0.936, 5.236], [4.449, 8.359, 9.435], [0.96, 6.769, 8.217], [9.624, 3.639, 8.49], [4.681, 8.892, 6.967], [5.628, 5.337, 7.224], [1.758, 1.873, 9.197], [3.78, 10.468, 5.158], [0.021, 7.807, 11.781], [8.729, 10.096, 18.213], [0.55, 10.2, 9.705], [4.584, 6.533, 21.816], [5.839, 3.031, 23.397], [5.837, 6.622, 15.926], [4.957, 3.082, 19.768], [7.307, 6.535, 22.003], [4.585, 3.032, 21.815], [4.547, 1.282, 23.772], [4.887, 6.571, 19.709], [4.545, 8.288, 23.772], [3.256, 6.52, 18.522], [1.211, 7.357, 16.974], [1.168, 2.907, 18.199], [-0.708, 4.784, 23.764], [8.423, 8.283, 22.29], [6.768, 8.6, 16.258], [0.703, 8.117, 19.692], [4.56, 2.207, 15.464], [2.304, 4.679, 18.251], [-0.428, 9.989, 19.694], [5.841, 10.03, 23.397], [8.914, 2.371, 18.056], [2.059, 3.034, 22.012], [4.587, 10.028, 21.814], [8.422, 4.783, 22.289], [-0.707, 1.283, 23.765], [8.847, 4.737, 20.196], [7.309, 10.032, 22.004], [6.1, 2.493, 17.782], [0.638, 5.077, 19.261], [3.171, 8.286, 22.302], [3.541, 10.093, 18.137], [6.988, 8.281, 23.82], [1.734, 4.783, 23.824], [3.436, 8.438, 20.168], [4.546, 4.786, 23.772], [0.707, 1.258, 20.041], [6.986, 4.783, 23.816], [0.584, 10.032, 23.397], [5.318, 4.635, 16.229], [-0.708, 8.283, 23.765], [1.026, 10.112, 18.172], [5.857, 4.819, 19.882], [7.345, 8.452, 18.392], [9.703, 5.874, 13.685], [-0.462, 3.034, 19.593], [-0.665, 6.527, 21.808], [5.983, 8.339, 19.956], [0.585, 6.531, 23.396], [5.84, 6.533, 23.397], [6.015, 6.87, 17.967], [3.491, 1.335, 20.135], [3.763, 3.089, 17.904], [8.422, 1.284, 22.291], [2.057, 10.036, 22.012], [1.733, 1.284, 23.827], [2.057, 6.535, 22.01], [-0.668, 3.031, 21.81], [6.988, 1.282, 23.819], [3.173, 1.284, 22.303], [8.675, 1.244, 20.181], [9.672, 6.752, 15.923], [2.137, 1.233, 18.652], [4.909, 10.121, 19.731], [3.173, 4.786, 22.3], [7.766, 6.19, 15.585], [2.289, 8.393, 18.468], [8.634, 8.319, 20.155], [-0.666, 10.028, 21.81], [7.305, 3.032, 22.003], [0.586, 3.033, 23.396], [1.731, 8.283, 23.825], [-0.65, 6.539, 19.712], [9.002, 7.112, 17.915], [3.305, 4.495, 20.094], [6.096, 1.376, 20.036], [3.741, 4.126, 14.066], [7.66, 4.641, 17.714], [7.508, 1.192, 18.587], [8.993, 3.733, 14.761], [6.605, 1.315, 12.784], [4.337, 10.135, 15.568], [6.283, 10.216, 18.24], [3.768, 7.451, 15.957], [2.525, 5.126, 16.225], [-0.319, 11.25, 15.973], [6.821, 9.513, 13.834], [0.597, 6.497, 12.995]]}, "run_times": ["melt and quench of 2 cells with the learned potential PET-MAD, 64 runs (159 atoms): 1,997 to 5,311 s each on 4 vCPUs (AMD EPYC, Intel Xeon).", "r²SCAN relaxation, 125 runs (159 atoms): 112 to 1,273 s each on 16 vCPUs (AMD EPYC, Intel Xeon).", "HSE06 single point, 4 runs (159 atoms): 459 to 720 s each on 16 vCPUs (AMD EPYC)."]}